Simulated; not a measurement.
{"reaction": "MoO2HI → MoO2 + HI", "what": "Reductive elimination of H–I from hydridoiododioxomolybdenum, in the gas", "about": "Each species is calculated as one uncharged molecule in vacuum, in its lowest form found, whatever its form in a real solid, liquid or vapour. Molecules are chosen to fill series, and some have never been made.", "series": ["Reductive elimination of H–X from MoO2HX, in the gas"], "method": {"program": "The DFT code, in Gaussian basis sets, with all electrons and scalar relativity (X2C).", "structures": "Shapes, conformers and spins were searched with the learned potential OrbMol-v2. The lowest few of each spin were then relaxed in PBE0-D3(BJ), which also gave the harmonic vibrations. That used x2c-TZVPPall on C and H, and the energies' basis on other atoms.", "energies": "Single points on those structures, each with a search for lower electronic states, in x2c-TZVPPall (quadruple zeta from K on) with added diffuse functions, and with no counterpoise correction. Open shells are unrestricted, and so is a singlet where that lowers it. Each species has the spin that is lowest in ωB97M-V, which is the main method. ωB97M(2) is a double hybrid. Its second-order term can fail badly for a partly filled d shell, above all in the first row.", "CCSD(T)": "On restricted Hartree–Fock orbitals, in x2c-TZVPPall, plus MP2's change on going to x2c-QZVPPall with added diffuse functions. Hf to Hg instead have cc-pwCVTZ-PP and cc-pwCVQZ-PP, with core potentials. The valence is correlated, with any shells just under it, and the rest is frozen. It isn't extrapolated to a complete basis.", "thermal_terms": "An ideal gas at 1 bar, of rigid rotors with PBE0-D3(BJ)'s unscaled harmonic vibrations. The entropy of modes under about 100 cm⁻¹ is damped by Grimme's formula. Only one conformer counts, so entropies and free energies of floppy molecules are rough. All the methods share these terms, and the spin–orbit shift.", "charges_and_bond_orders": "Intrinsic charges and spin populations come from the DFT code's own form of intrinsic atomic orbitals, and bond orders are Wiberg–Mayer indices in similar orbitals.", "spin_orbit_coupling": "Its shift is that of self-consistent two-component PBE0, in a triple-zeta basis with spin–orbit core potentials on heavy atoms. A light degenerate radical has its first-order lowering instead, and a free F, Cl or Br atom has its hydride's shift plus that lowering (an atom's from the DFT code's built-in PBE atom)."}, "check_against_measurements": "This reaction counts as unchecked, as the check had too few cases like it. On 16 measured enthalpies of reductive elimination (of H2, CH4, SiH4 or a halogen, mostly from groups 13 and 14), ωB97M-V is off by a mean of 11 kJ/mol (3.7%), and passes the marks that were set beforehand.", "check_of_the_search": "Of 139 random reactions that were searched again, with 2.5 times the effort and other random starts, 0 of 263 species and 2 of 32 saddles came out over 4 kJ/mol lower. The largest fall in a barrier was 41 kJ/mol (13%). The reaction enthalpies moved by a mean of 0.1 kJ/mol (0.04%). That leaves out 1 whose repeat hadn't ended.", "doubts": ["Some of these results are doubtful; see the notes after them."], "products_less_reactants": {"enthalpy_at_298_K_kJ_per_mol": {"ωB97M-V": 295.6, "PBE0-D3(BJ)": 303.6, "r²SCAN-D4": 317.4, "ωB97M(2)": 320.9, "CCSD(T)": 314.0}, "agreement": "The 5 values agree on its sign. They span 25 kJ/mol, or 9% of ωB97M-V's.", "its_parts_kJ_per_mol": {"ωB97M-V electronic energy": 301.4, "spin–orbit shift": 0.2, "PBE0-D3(BJ) zero-point energy": -9.4, "heating to 298 K": 3.5}, "PBE0-D3(BJ)_entropy_at_298_K_J_per_mol_K": 148, "ωB97M-V_Gibbs_energy_at_1_bar_kJ_per_mol": {"298 K": 251, "500 K": 222, "700 K": 192}, "D3(BJ)_dispersion's_part_of_PBE0's_value_kJ_per_mol": 8.5}, "barrier": {"path": "One step, in the reactant's spin, in which a hydrogen moves from the centre to the ligand, which leaves. No other mechanism was searched, and one may be faster. No saddle in the product's spin was searched, nor the crossing to it, so the real rate may be higher or lower by powers of ten.", "search": "It's the lowest found in 16 tries with the learned potential OrbMol-v2, refined in PBE0-D3(BJ). It was followed downhill to both sides in PBE0-D3(BJ) too.", "check_against_measurements": "This reaction counts as unchecked, as the check had too few cases like it. A check on 9 measured activation energies (of β-hydride elimination from alkyls of B, Al and Ga, and of the decay of SiH4, Si2H6 and GeH4) missed its marks, as only 5 gave a saddle in PBE0. With ωB97M-V added for such saddles, 9 of the same cases give one, and ωB97M-V is off by a mean of 10 kJ/mol (6.3%), and most on Si2H6, whose saddle lies under its products. Its changes between like molecules are 83% off, and too few are clear for a verdict.", "notes": ["The saddle is a singlet, and leads to products of that spin or to their complex. Reaching the triplet product needs a change of spin, and a saddle in that spin may lie lower.", "In enthalpy the saddle lies below the separate products, so parting those takes more than this barrier."], "from_the_separate_reactants_to_the_saddle_without_tunnelling": {"enthalpy_at_298_K_kJ_per_mol": {"ωB97M-V": 242.6, "PBE0-D3(BJ)": 246.0, "r²SCAN-D4": 256.3, "ωB97M(2)": 269.6}, "agreement": "The 4 values agree on its sign. They span 27 kJ/mol, or 11% of ωB97M-V's.", "no_value": {"CCSD(T)": "A species has opposed spins, which this run wasn't set up to hold."}, "its_parts_kJ_per_mol": {"ωB97M-V electronic energy": 248.6, "spin–orbit shift": 0.2, "PBE0-D3(BJ) zero-point energy": -8.3, "heating to 298 K": 2.1}, "PBE0-D3(BJ)_entropy_at_298_K_J_per_mol_K": 19, "ωB97M-V_Gibbs_energy_at_1_bar_kJ_per_mol": {"298 K": 237, "500 K": 235, "700 K": 233}, "D3(BJ)_dispersion's_part_of_PBE0's_value_kJ_per_mol": 0.6}, "saddle_in_PBE0-D3(BJ)": {"imaginary_wavenumber_cm⁻¹": 616, "breaking": [{"bond": "Mo–H", "length_Å": 2.758, "order": 0.08}, {"bond": "Mo–I", "length_Å": 2.826, "order": 0.42}], "forming": [{"bond": "I–H", "length_Å": 1.646, "order": 0.89}], "moving_hydrogen's_intrinsic_charge_e": 0.08, "centre's_intrinsic_charge_e": 1.07, "atoms_Å": "Mo 0.000 0.000 0.000; O 1.234 -1.156 -0.070; O 0.377 1.640 0.177; H -2.135 -0.505 -1.671; I -2.701 -0.816 -0.157"}}, "rates": {"method": "Transition-state theory for this one path, with no tunnelling or recrossing. It's capped where the step or its reverse would outrun the collisions of hard spheres 5 Å across. No saddle in the product's spin was searched, nor the crossing to it, so the real rate may be higher or lower by powers of ten. It's the forward rate alone, in the high-pressure limit, so a small molecule at a reactor's pressure can be far slower, and a surface far faster. The rates aren't checked against measurements, and an error of 10 kJ/mol changes one 8-fold at 300 °C. The methods share their entropies, whose error can be tenfold too, and isn't in the spread.", "200 °C": {"log10_of_the_rate_per_s": {"ωB97M-V": -15.2, "PBE0-D3(BJ)": -16.1, "r²SCAN-D4": -17.6, "ωB97M(2)": -18.0}, "spread_across_methods_in_powers_of_ten": 2.8, "in_ωB97M-V": {"set_by": "the products' parting", "ΔH_kJ_per_mol": 295, "log10_of_the_prefactor_of_exp(−ΔH/RT)_per_s": 17.3}}, "300 °C": {"log10_of_the_rate_per_s": {"ωB97M-V": -9.6, "PBE0-D3(BJ)": -10.3, "r²SCAN-D4": -11.6, "ωB97M(2)": -11.9}, "spread_across_methods_in_powers_of_ten": 2.3, "in_ωB97M-V": {"set_by": "the products' parting", "ΔH_kJ_per_mol": 294, "log10_of_the_prefactor_of_exp(−ΔH/RT)_per_s": 17.2}}, "400 °C": {"log10_of_the_rate_per_s": {"ωB97M-V": -5.6, "PBE0-D3(BJ)": -6.2, "r²SCAN-D4": -7.3, "ωB97M(2)": -7.6}, "spread_across_methods_in_powers_of_ten": 2.0, "in_ωB97M-V": {"set_by": "the products' parting", "ΔH_kJ_per_mol": 293, "log10_of_the_prefactor_of_exp(−ΔH/RT)_per_s": 17.1}}}, "species": [{"species": "MoO2HI", "name": "hydridoiododioxomolybdenum", "formula": "HIMoO2", "spin": "singlet", "starts_relaxed": {"by the learned potential": 16, "by DFT, until clearly higher": 3}, "in_PBE0-D3(BJ)": {"bonds_to_the_centre": [{"ligand": "O", "count": 2, "distances_Å": {"Mo–O": 1.662}, "bond_order": 1.89, "relaxed_force_constant_N_per_m": 866, "ligand's_intrinsic_charge_e": -0.47}, {"ligand": "H", "count": 1, "distances_Å": {"Mo–H": 1.707}, "bond_order": 0.77, "relaxed_force_constant_N_per_m": 220, "ligand's_intrinsic_charge_e": -0.22}, {"ligand": "I", "count": 1, "distances_Å": {"Mo–I": 2.597}, "bond_order": 0.93, "relaxed_force_constant_N_per_m": 194, "ligand's_intrinsic_charge_e": -0.26}], "angles_degrees": {"H–Mo–I": [111], "H–Mo–O": [105], "I–Mo–O": [114], "O–Mo–O": [109]}, "centre's_charge_e": {"intrinsic": 1.41, "Bader": 2.24}, "dipole_moment_D": 1.96, "highest_filled_level_eV": -8.6, "orbital_gap_eV": 4.69, "zero_point_energy_kJ_per_mol": 37.1, "entropy_at_298_K_J_per_mol_K": 335, "strongest_harmonic_infrared_bands_[cm⁻¹,km/mol]": [[231, 20], [592, 8], [1032, 185], [1071, 137], [1949, 91]], "atoms_Å": "Mo 0.000 0.000 0.000; O 1.261 -0.913 -0.583; O 0.529 1.558 0.235; H -0.278 -0.604 1.573; I -2.157 -0.164 -1.438"}}, {"species": "MoO2", "name": "molybdenum dioxide", "formula": "MoO2", "spin": "triplet", "⟨S²⟩_in_ωB97M-V": 2.006, "spins_tried": ["singlet", "triplet"], "electronic_energies_of_other_low_spins_over_this_one_kJ_per_mol": {"broken-symmetry singlet (a mixture of spins, with ⟨S²⟩ = 0.99 in ωB97M-V)": {"ωB97M-V": 22.9, "PBE0-D3(BJ)": 24.5, "r²SCAN-D4": 19.2, "ωB97M(2)": 23.1}}, "starts_relaxed": {"by the learned potential": 14, "by DFT, until clearly higher": 6}, "in_PBE0-D3(BJ)": {"bonds_to_the_centre": [{"ligand": "O", "count": 2, "distances_Å": {"Mo–O": 1.682}, "bond_order": 1.94, "relaxed_force_constant_N_per_m": 772, "ligand's_intrinsic_charge_e": -0.58}], "angles_degrees": {"O–Mo–O": [115]}, "centre's_charge_e": {"intrinsic": 1.17, "Bader": 1.72}, "centre's_intrinsic_spin_population": 1.92, "dipole_moment_D": 4.49, "highest_filled_level_eV": -6.67, "orbital_gap_eV": 3.11, "zero_point_energy_kJ_per_mol": 13.7, "entropy_at_298_K_J_per_mol_K": 276, "strongest_harmonic_infrared_bands_[cm⁻¹,km/mol]": [[961, 318], [1026, 89]], "atoms_Å": "Mo 0.000 0.000 0.000; O -1.572 -0.449 0.397; O 0.808 -1.058 -1.028"}}, {"species": "HI", "name": "hydrogen iodide", "formula": "HI", "smiles": "I", "spin": "singlet"}], "notes_on_the_results": {"doubts": ["In ωB97M-V, the saddle is a mixture of spins (⟨S²⟩ is 0.96, against 0.00 for a pure singlet), and its energy isn't corrected for that.", "CCSD(T) is unsure for MoO2, whose T1 diagnostic is 0.040.", "CCSD(T) is unsure for the saddle, whose T1 diagnostic is 0.043."]}, "run_times": ["search over shapes, conformers and spins, with the learned potential OrbMol-v2, 3 runs (2 to 5 atoms): 10 to 16 s each on 4 vCPUs (AMD EPYC).", "PBE0-D3(BJ) relaxations and vibrations, in the DFT code, 3 runs (2 to 5 atoms): 9 to 287 s each on 4 vCPUs (AMD EPYC).", "single points in four functionals, with PBE0's charges and bond orders, in the DFT code, 5 runs (2 to 5 atoms): 8 to 122 s each on 4 vCPUs (AMD EPYC).", "PBE0 single points without and with spin–orbit coupling, in the DFT code, 4 runs (2 to 5 atoms): 3 to 50 s each on 4 vCPUs (AMD EPYC).", "CCSD(T) in a triple-zeta basis, and MP2 in a quadruple-zeta one, in the DFT code, 2 runs (5 atoms): 25 to 78 s each on 8 vCPUs (AMD EPYC).", "CCSD(T) in a triple-zeta basis, and MP2 in a quadruple-zeta one, in the DFT code, 2 runs (2 to 3 atoms): 3 to 60 s each on 4 vCPUs (AMD EPYC).", "search for the saddle point, with the learned potential OrbMol-v2 (5 atoms): 45 s on 4 vCPUs (AMD EPYC).", "PBE0-D3(BJ) saddle search and vibrations, in the DFT code (5 atoms): 742 s on 4 vCPUs (AMD EPYC)."]}